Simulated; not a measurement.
{"formula": "Ba2O(SO4)", "space_group": "C2/m", "property": "orbital make-up of the electronic states", "method": {"name": "r²SCAN, with Löwdin's projections of the states", "program": "our DFT code", "known_error": "In our tests on 61 crystals, our DFT code and VASP agreed within 0.05 eV on a centre and 1 point on a share nine times in ten, but another choice of orbitals often changes a share by 10 to 60% of itself, and typically moves a centre by 0.1 eV, or by 0.3 for an early metal's d and 0.7 for a metal's p."}, "notes": ["Our DFT code projects the states on free atoms' orbitals, made orthogonal by Löwdin's method, and our own script averages over energy, so counts and shares are approximate.", "A shell's centre is the mean energy of the middle 80% of its filled states, over all its element's atoms, and its marks are the means around their 10% and 90% points. Its count includes its share of the bonds, so a formally empty shell has one too.", "What a shell has below the lowest energy that is counted, as in the 2s bands of N, O and F, is left out, so its count can be short.", "Energies are from the valence-band top, and states are counted down to −12 eV, or −17 for Ba 5p. A shell may have gaps between its marks, so its centre is a mean and needn't be a level. Weight in a distant band can pull a mark far out, and the centre too.", "The shares of the highest filled and the lowest empty state are means over any states that are degenerate with them. Those within 0.3 eV can differ, since a flatter band nearby can outweigh that state.", "The empty d shell of Ba is projected on for the shares, and not for the counts.", "The d shell of Ba is wide enough to take in part of the neighbours' states, so its weight in the filled states can be too high.", "These states are calculated without spin–orbit coupling, which would split Ba 5p.", "The remaining notes are on the crystal's structure and ground state.", "The gap in r²SCAN is typically 20 to 30% too narrow, by our tests."], "caution": "Some of these results are doubtful; see the notes after them.", "values": {"filled_shells": {"Ba 5p": {"electrons_per_atom": 5.9, "centre_eV": -11.17, "lower_mark_eV": -11.8, "upper_mark_eV": -9.6}, "S 3p": {"electrons_per_atom": 1.2, "centre_eV": -7.65, "lower_mark_eV": -7.9, "upper_mark_eV": -6.3}, "O 2p": {"electrons_per_atom": 5.1, "centre_eV": -3.7, "lower_mark_eV": -8.2, "upper_mark_eV": -0.7}}, "shares_within_0.3_eV_of_the_valence_band_top_percent": {"O 2p": 88, "Ba 5d": 9, "the rest": 3}, "shares_within_0.3_eV_of_the_conduction_band_bottom_percent": {"Ba 5d": 17, "O 2p": 3, "the rest": 80}, "shares_of_the_highest_filled_state_percent": {"O 2p": 90, "Ba 5d": 7, "the rest": 3}, "shares_of_the_lowest_empty_state_percent": {"Ba 5d": 12, "O 2p": 1, "the rest": 87}}, "structure": {"cell": {"a": 14.367, "b": 5.845, "c": 7.504, "beta": 116.17}, "sites": [["Ba", "4i", 0.0224, 0, 0.2736], ["Ba", "4i", 0.3473, 0, 0.8906], ["S", "4i", 0.3315, 0, 0.3525], ["O", "4g", 0, 0.2479, 0], ["O", "4i", 0.221, 0, 0.3153], ["O", "4i", 0.3995, 0, 0.5679], ["O", "8j", 0.1489, 0.2918, 0.7412]], "relaxed_in": "r²SCAN", "starting_structure": "a calculated one from the Open Quantum Materials Database"}, "ground_state": {"method": "r²SCAN", "program": "our DFT code", "energy_above_hull_meV_per_atom": 28, "magnetic_order": "none"}, "notes_on_the_results": {"notes": ["The highest energy at which Ba 5p holds most of the states is −10.27 eV, with no empty range between that and the next filled states.", "The rest of the states lies in shells that aren't named, such as most elements' outer s, or in no orbital, as between the atoms. At the conduction-band bottom it is so large that the named shells are a poor description. Most metals' empty p shells aren't projected on, so their neighbours' counts and shares take in part of that weight."]}, "run_times": {"this_property": ["Our DFT code, r²SCAN single point with density of states, 2 runs (16 atoms, 100 k-points, 1,089-point k-mesh for the density of states): 43 to 50 s each on 16 vCPUs (AMD EPYC).", "Of these, the runs added for the analysis of the shells (methods run: r²SCAN) used 11 vCPU-minutes.", "Of these, the runs added for the analysis of the band edges (methods run: r²SCAN) used 13 vCPU-minutes.", "A calculation may also rest on runs that weren't added for it."]}}